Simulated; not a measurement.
{"formula": "Sr2Pt(OH)8", "space_group": "P2_1/c", "property": "quasiparticle band gap", "method": {"name": "G₀W₀ from r²SCAN, without phonons or spin–orbit coupling, but for the values that name the coupling", "program": "dft", "known_error": "In our tests on nine compounds of Fe, Co, Ni, Ru or Pt without moments, whose gaps are under 3 eV, G₀W₀ from r²SCAN missed the measured gap by 0.25 eV on average, and was usually too wide."}, "notes": ["For the gap with spin–orbit coupling, each band edge is moved as the coupling moves it in r²SCAN.", "Excitons absorb light below this gap: by some tens of meV in a covalent semiconductor, by up to several tenths of an eV in an oxide, and by 1 to 4 eV where molecular ions or separate groups, such as NO₂⁻ or VO₄³⁻, hold them.", "The DFT code gives the quasiparticle levels, and our own scripts extrapolate them in plane waves and k-points and interpolate them onto a denser mesh of k-points.", "Coordinates of k are in the reciprocal axes of the conventional cell."], "structure": {"cell": {"a": 5.973, "b": 11.013, "c": 5.987, "beta": 113.07}, "sites": [["Sr", "4e", 0.2726, 0.1277, 0.6049], ["Pt", "2a", 0, 0, 0], ["O", "4e", 0.0173, 0.1691, 0.8747], ["O", "4e", 0.118, 0.5616, 0.2478], ["O", "4e", 0.3471, 0.0263, 0.2354], ["O", "4e", 0.4423, 0.7298, 0.4725], ["H", "4e", 0.1471, 0.6924, 0.734], ["H", "4e", 0.2398, 0.6253, 0.3354], ["H", "4e", 0.3643, 0.7396, 0.0751], ["H", "4e", 0.4106, 0.0872, 0.1586]], "relaxed_in": "r²SCAN", "starting_structure": "a calculated one from the Materials Project"}, "values": {"band_gap_eV": 5.78, "gap_type": "indirect, but nearly direct", "valence_top_at": "zone-boundary point k = (0.5, 0, 0)", "conduction_bottom_at": "zone-boundary point k = (0.5, 0, −0.5)", "least_direct_gap_eV": 5.82, "least_direct_gap_at": "zone-boundary point k = (0.5, 0, −0.5)", "numerical_error_eV": 0.06, "quasiparticle_weight_at_valence_top": 0.79, "quasiparticle_weight_at_conduction_bottom": 0.81, "gap_between_the_same_states_in_r²SCAN_eV": 3.1, "gap_between_the_same_states_with_bare_exchange_eV": 13.6, "band_gap_with_spin_orbit_eV": 5.75, "least_direct_gap_with_spin_orbit_eV": 5.78}, "ground_state": {"method": "r²SCAN", "program": "dft", "energy_above_hull_meV_per_atom": 0, "band_gap_eV": 3.09, "band_gap_with_spin_orbit_eV": 3.07, "magnetic_order": "none"}, "notes_on_the_results": {"notes": ["Other k-points, in another valley or along a flat band, lie so near an edge in energy that whether the gap is direct is too close to tell. Taken at face value, the valence band is 0.02 eV lower at the zone-boundary point k = (0.5, 0.5, 0) than at the zone-boundary point k = (0.5, 0, 0), and the conduction band is about as high at the zone-boundary point k = (0.5, 0.5, −0.5) as at the zone-boundary point k = (0.5, 0, −0.5).", "On 18 k-points, with the screening and the empty bands cut off at 100 eV, G₀W₀'s gap is an unconverged 5.65 eV. Extrapolating the mesh, from 10 and 18 points, changes that by +0.03 eV. Extrapolating the basis, by runs with harder PAW files and cutoffs of up to 260 eV on a coarser mesh, and by a remainder that is fitted to higher cutoffs in small cells, changes it by +0.10 eV. An edge lies between the mesh's points, where the correction is interpolated. The numerical error is about ±0.06 eV, mostly from the basis."]}, "run_times": {"this_property": ["G₀W₀@r²SCAN quasiparticle energies with their ground state, 3 runs (38 atoms): from 13 s (10 k-points, 917 bands, 100 eV screening cutoff) to 63 s (4 k-points, 1,838 bands, 165 eV screening cutoff) on 16 vCPUs, summing to 1.7 min.", "G₀W₀@r²SCAN quasiparticle energies with their ground state, 2 runs (38 atoms, 4 k-points): 31 s (917 bands, 100 eV screening cutoff) and 66 s (979 bands, 105 eV screening cutoff) on 4 vCPUs (Intel Xeon).", "G₀W₀@r²SCAN quasiparticle energies with their ground state (38 atoms, 4 k-points, 3,543 bands, 260 eV screening cutoff): 62 s on 60 vCPUs (AMD EPYC).", "r²SCAN single point with band energies (38 atoms, 24 k-points, bands at 12 k-points): 10 s on 16 vCPUs (Intel Xeon).", "r²SCAN single point with band energies (38 atoms, 24 k-points, bands at 3 k-points): 11 s on 4 vCPUs (Intel Xeon).", "r²SCAN+SOC single point with band energies (38 atoms, 24 k-points, with a search for the band edges over many further k-points): 50 s on 16 vCPUs (Intel Xeon).", "Together these used 1.9 vCPU-hours."]}}